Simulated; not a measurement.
{"formula": "Sc2RuCuGa4", "space_group": "Amm2", "property": "orbital make-up of the electronic states", "method": {"name": "r²SCAN, with Löwdin's projections of the states", "program": "our DFT code", "known_error": "In our tests on 61 crystals, our DFT code and VASP agreed within 0.05 eV on a centre and 1 point on a share nine times in ten, but another choice of orbitals often changes a share by 10 to 60% of itself, and typically moves a centre by 0.1 eV, or by 0.3 for an early metal's d and 0.7 for a metal's p."}, "notes": ["Our DFT code projects the states on free atoms' orbitals, made orthogonal by Löwdin's method, and our own script averages over energy, so counts and shares are approximate.", "A shell's centre is the mean energy of the middle 80% of its filled states, over all its element's atoms, and its marks are the means around their 10% and 90% points. Its count includes its share of the bonds, so a formally empty shell has one too.", "Energies are from the Fermi level, and states are counted down to −12 eV, or −17 for Sc 3d, Ga 4s and Ga 4p. A shell may have gaps between its marks, so its centre is a mean and needn't be a level. Weight in a distant band can pull a mark far out, and the centre too.", "Densities of states are of both spins, and are converged to about 5%, except beside narrow peaks and in dips. Those at the Fermi level are averaged over about 0.1 eV, so beside a steep edge they take in its tail.", "The rest of the states lies in shells that aren't named, such as most elements' outer s, or in no orbital, as between the atoms. Most metals' empty p shells aren't projected on, so their neighbours' counts and shares take in part of that weight.", "The d shell of Sc is wide enough to take in part of the neighbours' states, so its weight in the filled states and at the Fermi level can be too high."], "values": {"filled_shells": {"Sc 3d": {"electrons_per_atom": 1.8, "centre_eV": -1.93, "lower_mark_eV": -5.9, "upper_mark_eV": -0.2}, "Ru 4d": {"electrons_per_atom": 7.5, "centre_eV": -2.08, "lower_mark_eV": -4.2, "upper_mark_eV": -0.6}, "Cu 3d": {"electrons_per_atom": 9.6, "centre_eV": -3.66, "lower_mark_eV": -4.4, "upper_mark_eV": -2.7}, "Ga 4s": {"electrons_per_atom": 1.1, "centre_eV": -6.78, "lower_mark_eV": -9.4, "upper_mark_eV": -2.4}, "Ga 4p": {"electrons_per_atom": 2.4, "centre_eV": -3.16, "lower_mark_eV": -7.4, "upper_mark_eV": -0.6}}, "states_at_the_fermi_level_per_eV_per_atom": 0.52, "mean_states_per_eV_per_atom_in_ranges_from_the_fermi_level": {"−1.5 to 0 eV": 0.62, "−0.3 to 0 eV": 0.61, "0 to 0.3 eV": 0.45, "0 to 1.5 eV": 0.38}, "shares_at_the_fermi_level_percent": {"Sc 3d": 40, "Ga 4p": 30, "Ru 4d": 18, "Ga 4s": 4, "Cu 3d": 2, "the rest": 6}, "states_at_the_fermi_level_per_eV_per_atom_of_its_element": {"Sc 3d": 0.83, "Ru 4d": 0.77, "Cu 3d": 0.1, "Ga 4s": 0.037, "Ga 4p": 0.31}}, "structure": {"cell": {"a": 6.569, "b": 4.073, "c": 9.725}, "sites": [["Sc", "2a", 0, 0, 0], ["Sc", "2b", 0.5, 0, 0.1553], ["Ru", "2a", 0, 0, 0.2837], ["Cu", "2b", 0.5, 0, 0.8688], ["Ga", "4c", 0.2045, 0, 0.7085], ["Ga", "4c", 0.3062, 0, 0.4426]], "relaxed_in": "r²SCAN", "starting_structure": "a calculated one from the Open Quantum Materials Database"}, "ground_state": {"method": "r²SCAN", "program": "our DFT code", "energy_above_hull_meV_per_atom": 28, "magnetic_order": "none"}, "notes_on_the_results": {"notes": ["Within 1.5 eV of the Fermi level the density of states, per eV and atom and averaged over about 0.1 eV, is highest (0.70) at −0.80 eV. Within 1.5 eV of the Fermi level it is lowest (0.32) at +1.05 eV."]}, "run_times": {"this_property": ["Our DFT code, r²SCAN single point with density of states (8 atoms, 600 k-points, 3,240-point k-mesh for the density of states): 51 s on 16 vCPUs (AMD EPYC)."]}}